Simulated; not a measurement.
{"subject": "Diffusion of one Cu adatom on one layer of pseudomorphic Al on Cu(111)", "series": ["Adatoms on one layer of pseudomorphic Al on Cu(111), in which the adatom changes", "Cu adatoms on Cu(111), with a pseudomorphic cap beneath them, in which the cap changes"], "substrate": "The cell has Al₁₆Cu₄₈ and one adatom, in 10.07 × 10.07 Å at 60°, and is 21.7 Å high. It was cut from the fcc crystal (a = 3.561 Å in r²SCAN+rVV10), with close-packed rows along x, and its lowest 32 atoms are held. The added element's arrangement is a chosen model, begun on the sites that continue the metal's own stacking, and wasn't compared with others, such as mixed, clustered or misfitted ones. The clean slab was relaxed in each semilocal method, also from one random shake, which found nothing lower by over 0.02 eV. No other reconstruction was tried, whatever the real face does.", "method": {"r²SCAN+rVV10": "Plane-wave PAW in the DFT code, with a cutoff of 450 eV (the middle of a smooth one), 3 × 3 k-points centred on Γ, Gaussian smearing of 0.15 eV extrapolated to zero, and a dipole correction. Sites and saddles were run without spin, unless a test of each found a lower magnetic state. Each site and saddle is converged to 0.03 eV/Å on DFT's own forces, and each saddle's DFT curvature along its path is negative or nearly zero, unless a doubt says otherwise. Forces had an SCF tolerance of 1e-6 eV an atom, which is looser than the default. Each energy had the default, and the program's search for lower electronic states.", "PBEsol": "Converged in the same way at its own lattice constant (+0.1%), with a cutoff of 420 eV. Its points began at r²SCAN+rVV10's, and it had no search of its own for other sites or paths.", "RPBE": "Converged in the same way at its own lattice constant (+3.2%), with a cutoff of 420 eV. Its points began at r²SCAN+rVV10's, and it had no search of its own for other sites or paths.", "search": "The learned potential PET-MAD-S v1.6.0, corrected to this case's 22 r²SCAN+rVV10 points, proposed the structures. From 6 unlike places it found 1 site and traced 2 paths between sites. Exchange with the surface's atoms isn't covered. Every energy here is DFT's, but which sites a saddle joins, and the stability of each point in other directions, rest on that corrected potential.", "left_out": "The energies have no zero-point or thermal part, and no spin–orbit coupling. The cell is neutral, and the surface has no defects but those named."}, "known_errors": ["No measurement on a strained, capped, alloyed or partly covered metal was compared. Against 87 measured barriers on flat faces, mostly of metals, r²SCAN+rVV10's median error is 26% (0.08 eV), more often too high than too low, which misses our mark of 20%. Between cases that share an adatom or a substrate and differ by over 0.1 eV, it has the right order in 169 of 186 pairs, with a mean error of 47% of the mean difference. The measurements have errors too, and those of different laboratories sometimes differ severalfold. On the 67 that all three have, the median errors are 25% in r²SCAN+rVV10, 26% in PBEsol and 19% in RPBE.", "Against 26 measured adsorption energies of metal atoms, nearly all on metals, r²SCAN+rVV10's median error is 26% (0.53 eV; always guessing the measured median gives 15%), and it binds too strongly in 21. That misses our mark of 10%.", "A harder search from other starts, begun on another potential, was made for 24 random cases of this sort. It changed none of 31 barriers by over 0.03 eV, and 2 more had a value in only one of the searches. Rearranged structures are only met by chance, and it met one over 0.1 eV below the usual search's lowest in 1 of those cases. In one its lowest site was 1.6 eV (20%) higher.", "In 15 random cases on flat metals, two more layers with a finer k-mesh and more vacuum changed barriers by a mean of 0.01 eV (2% of their mean size) and at most 0.03 eV, and adsorption energies by a mean of 0.04 eV (1% or less of their mean size) and at most 0.14 eV. In 1 case the larger cell gave no barrier. In one more the two cells' lowest sites were unlike structures, 2.8 eV apart.", "In 11 random cases on flat metals, a wider cell changed barriers by a mean of 0.01 eV (3% of their mean size) and at most 0.07 eV, and adsorption energies by a mean of 0.04 eV (1% of their mean size) and at most 0.11 eV. In one more the two cells' lowest sites were unlike structures, 1.1 eV apart."], "meanings": "An adsorption energy is from the clean slab and the free atom, and is negative where the atom binds. A barrier for hopping is the highest saddle on the lowest route that was found from the adatom's lowest site to a copy of it, less that site's energy. A structure counts as rearranged, and not as a site, if an atom of the slab has left its place, or if the adatom lies over 2 Å below where it would touch the slab from above (by covalent radii).", "doubts": ["Some of these results are doubtful; see the notes after them."], "energies_eV": {"adsorption energy": {"r²SCAN+rVV10": -3.229, "PBEsol": -3.389, "RPBE": -2.356}, "adsorption energy in the rearranged structure": {"r²SCAN+rVV10": -4.953}}, "not_found": ["r²SCAN+rVV10 has no barrier for hopping in the easiest direction, as the paths that were tried lead down into a rearranged structure."], "agreement_between_methods": ["The adsorption energy spans 1.033 eV among these 3 methods, or 35% of their mean size.", "They agree on the sign of each energy that more than one of them gives."], "sites_and_saddles_in_r²SCAN+rVV10": {"lowest site": {"nearest_neighbours_A": "2 Al at 2.38, 1 Al at 2.48, 1 Al at 2.49", "height_over_the_clean_slab's_outermost_atom_A": 2.07, "most_displaced_atom_of_the_slab": "Al, by 1.22 Å, with its neighbours 1 Cu at 2.38, 2 Al at 2.73 Å", "adatom's_Hirshfeld_moment_muB": 0.0, "change_in_the_work_function_eV": 0.14, "atoms_around_the_adatom_A": "Cu 0.00 0.00 0.00; Al -1.93 1.10 -0.85; Al 1.92 -1.12 -0.85; Al 0.63 1.04 -2.17; Al -0.60 -1.08 -2.16; Al -0.64 3.20 -2.12; Al -3.10 -1.06 -2.13; Al 3.13 1.02 -2.11; Al 0.67 -3.24 -2.11"}, "rearranged structure": {"energy_over_the_lowest_site_eV": -1.724, "nearest_neighbours_A": "1 Al at 2.42, 1 Al at 2.43, 1 Al at 2.53, 2 Al at 2.59, 1 Al at 2.63, 1 Al at 2.69", "height_over_the_clean_slab's_outermost_atom_A": 1.36, "most_displaced_atom_of_the_slab": "Al, by 1.88 Å, with its neighbours 1 Cu at 2.53, 1 Al at 2.61, 1 Al at 2.70, 1 Al at 2.71, 1 Al at 2.90 Å", "adatom's_Hirshfeld_moment_muB": 0.0, "change_in_the_work_function_eV": 0.29, "atoms_around_the_adatom_A": "Cu 0.00 0.00 0.00; Al 1.36 0.77 -1.84; Al -2.42 0.10 0.25; Al 2.48 0.02 0.51; Al -1.07 1.87 -1.43; Al -1.23 -1.93 -1.21; Al 1.29 -1.86 -1.35; Al 1.20 2.39 0.25; Cu -1.19 -0.56 -3.45; Cu 1.30 -0.68 -3.65; Cu 0.04 1.61 -3.63"}}, "clean_surface": {"work_function_eV": {"r²SCAN+rVV10": 4.05, "PBEsol": 4.02, "RPBE": 3.93}}, "free_atom": {"moment_muB": {"r²SCAN+rVV10": 1.0, "PBEsol": 1.0, "RPBE": 1.0}}, "notes_on_the_results": {"doubts": ["The search met a structure in which the atom has gone beneath the surface, or displaced or reacted with its atoms, and which is 1.72 eV lower in r²SCAN+rVV10. So any barriers are those of a metastable adatom, and the barrier to that structure, which wasn't calculated, may be lower.", "At the lowest site one of the slab's atoms has moved by 1.2 Å, so the adatom is partly embedded or the surface has buckled under it."]}, "run_times": ["r²SCAN+rVV10 relaxation of a bulk metal in the DFT code (1 atoms): 8 s on 8 vCPUs (AMD EPYC).", "r²SCAN+rVV10 relaxation of a clean slab (64 atoms): 311 s on 16 vCPUs (AMD EPYC).", "search for sites and paths on the learned potential PET-MAD-S v1.6.0 (65 atoms): 1,320 s on 8 vCPUs (AMD EPYC).", "r²SCAN+rVV10 single points that steer the search in the DFT code, 5 runs (65 atoms): 62 to 120 s each on 16 vCPUs (AMD EPYC).", "search for sites and paths on the learned potential PET-MAD-S v1.6.0, corrected to the DFT points so far, 3 runs (65 atoms): 334 to 552 s each on 8 vCPUs (AMD EPYC).", "r²SCAN+rVV10 points that settle a minimum, and its search for lower states, in the DFT code, 2 runs (65 atoms): 292 to 312 s each on 16 vCPUs (AMD EPYC).", "r²SCAN+rVV10 single point of a clean slab, with the search for lower states, in the DFT code (64 atoms): 266 s on 16 vCPUs (AMD EPYC).", "r²SCAN+rVV10 states of a free atom in the DFT code (1 atoms): 31 s on 8 vCPUs (AMD EPYC).", "PBEsol relaxation of a bulk metal in the DFT code (1 atoms): 7 s on 8 vCPUs (AMD EPYC).", "PBEsol relaxation of a clean slab, 2 runs (64 atoms): 12 to 119 s each on 16 vCPUs (AMD EPYC).", "PBEsol single point of a clean slab, with the search for lower states, in the DFT code (64 atoms): 145 s on 16 vCPUs (AMD EPYC).", "PBEsol states of a free atom in the DFT code (1 atoms): 11 s on 8 vCPUs (AMD EPYC).", "PBEsol points that settle a minimum, and its search for lower states, in the DFT code (65 atoms): 126 s on 16 vCPUs (AMD EPYC).", "RPBE relaxation of a bulk metal in the DFT code (1 atoms): 6 s on 8 vCPUs (AMD EPYC).", "RPBE relaxation of a clean slab, 2 runs (64 atoms): 14 to 132 s each on 16 vCPUs (AMD EPYC).", "RPBE single point of a clean slab, with the search for lower states, in the DFT code (64 atoms): 143 s on 16 vCPUs (AMD EPYC).", "RPBE states of a free atom in the DFT code (1 atoms): 11 s on 8 vCPUs (AMD EPYC).", "RPBE points that settle a minimum, and its search for lower states, in the DFT code (65 atoms): 160 s on 16 vCPUs (AMD EPYC)."]}